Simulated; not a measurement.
{"formula": "CsVO3", "space_group": "Pbcm", "property": "relaxed structure and ground state", "method": {"name": "AM05", "program": "VASP 6.6.1", "in_general": "The crystal is relaxed with density functional theory in VASP, a plane-wave PAW code, using AM05, a GGA functional, with spin. DFT starts from a learned potential's guess (PET-MAD or PET-OMat) where that lies near the starting structure, and from the starting structure too where the guess goes far. A few collinear magnetic orders are tried wherever a moment survives, and the relaxation keeps the starting symmetry unless such an order lowers it. All this is at 0 K, for perfectly ordered crystals, without zero-point energy, spin–orbit coupling, a Hubbard U or long-range dispersion forces. VASP gives the energies, forces and stresses, and our own optimiser moves the atoms and the cell, with the stress corrected for the finite cutoff."}, "values": {"volume_Å3_per_atom": 22.72, "density_g_per_cm3": 3.39, "band_gap_eV": 2.99, "least_direct_gap_eV": 3.01, "magnetic_order": "none"}, "structure": {"cell": {"a": 5.969, "b": 13.361, "c": 5.698}, "sites": [["Cs", "4d", 0.2058, 0.0984, 0.25], ["V", "4d", 0.36, 0.8254, 0.25], ["O", "4c", 0.5702, 0.25, 0], ["O", "4d", 0.0973, 0.8623, 0.25], ["O", "4d", 0.4782, 0.4245, 0.25]], "relaxed_in": "AM05", "starting_structure": "a measured one from the Crystallography Open Database", "before_relaxation": {"space_group": "Pbcm", "cell": {"a": 5.393, "b": 12.249, "c": 5.786}, "sites": [["Cs", "4d", 0.0817, 0.099, 0.25], ["V", "4d", 0.4511, 0.8277, 0.25], ["O", "4c", 0.4545, 0.25, 0], ["O", "4d", 0.1512, 0.8459, 0.25], ["O", "4d", 0.4099, 0.4467, 0.25]]}}, "measured": ["Measured at an unlisted temperature: a = 5.393 Å, b = 12.249 Å and c = 5.786 Å (Hawthorne and Calvo, Journal of Solid State Chemistry 22, 157, 1977; COD 1527493). The relaxed volume is 18.9% larger. In the measured cell, the relaxed fractional coordinates put the farthest atom 0.67 Å from its measured place."], "notes_on_the_results": {"notes": ["Relaxed CsVO₃: space group Pbcm, 20 atoms in the primitive cell, 22.72 Å³ per atom, 3.39 g/cm³", "Neighbours: Cs has 9 O (8 at 2.99 to 3.42 and 1 at 3.96 Å) and 1 V at 3.76 Å [3 more O at 4.53 to 4.65 Å]. V has 4 O (2 at 1.64 and 2 at 1.79 Å) [VO₄ tetrahedron, angles 105 to 113°]. O1 has 2 V at 1.79 Å (153° apart) and 2 Cs at 3.30 Å. O2 has 1 V at 1.64 Å and 4 Cs (1 at 3.22, 2 at 3.42 and 1 at 3.96 Å). O3 has 1 V at 1.64 Å and 3 Cs (1 at 2.99 and 2 at 3.29 Å). The shortest V–V distance is 3.49 Å.", "DFT ends in this structure from a learned potential's guess, which lay near the starting structure.", "Elemental O couldn't be calculated in AM05, so there is no formation energy.", "Magnetism: no moments survive from a start with parallel spins.", "Band gap (AM05): 2.99 eV, indirect, from a point near k = (0, 0, 0.22) to Γ. At their nearest, the two edges' k-points lie 0.25 Å⁻¹ apart. The least direct gap is 3.01 eV, at Γ. Here k is in the reciprocal axes of the conventional cell."]}, "run_times": {"this_calculation": ["VASP, AM05 single point, 2 runs (20 atoms): 97 s (48 k-points) and 2.1 min (18 k-points, spin-polarised, light settings) on 32 vCPUs (AMD EPYC).", "The learned potential PET-OMat, finite-difference Hessian to precondition DFT's relaxation, 2 runs (20 atoms): 12 to 13 s each on 4 vCPUs (AMD EPYC).", "VASP, AM05 relaxation, 2 runs (20 atoms): 2.2 min (12 k-points, 3 steps) and 38 min (18 k-points, 14 steps) on 32 vCPUs (AMD EPYC).", "VASP, AM05 single point with band energies (20 atoms, 24 k-points, bands at 71 k-points): 4.2 min on 32 vCPUs (AMD EPYC).", "Together these used 26 vCPU-hours."]}}